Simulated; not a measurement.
{"formula": "BiSCl", "space_group": "Pnma", "property": "relaxed structure and ground state", "method": {"name": "optB86b-vdW", "program": "VASP 6.6.1", "in_general": "The crystal is relaxed with density functional theory in VASP, a plane-wave PAW code, using optB86b-vdW, a nonlocal van der Waals functional, with spin. DFT starts from a learned potential's guess (PET-MAD or PET-OMat) where that lies near the starting structure, and from the starting structure too where the guess goes far. A few collinear magnetic orders are tried wherever a moment survives, and the relaxation keeps the starting symmetry unless such an order lowers it. All this is at 0 K, for perfectly ordered crystals, without zero-point energy, spin–orbit coupling or a Hubbard U. VASP gives the energies, forces and stresses, and our own optimiser moves the atoms and the cell, with the stress corrected for the finite cutoff.", "caveats": ["Spin–orbit coupling, which is left out, may narrow this gap. In our tests on 266 insulators with bismuth, pooled over methods from PBE and r²SCAN to hybrids and G₀W₀, it took 0.45 eV off the gap in the median, and up to 1.7."]}, "values": {"volume_Å3_per_atom": 25.67, "density_g_per_cm3": 5.96, "formation_energy_eV_per_atom": -0.787, "band_gap_eV": 1.79, "least_direct_gap_eV": 1.88, "magnetic_order": "none"}, "structure": {"cell": {"a": 7.804, "b": 3.993, "c": 9.887}, "sites": [["Bi", "4c", 0.1423, 0.25, 0.1343], ["S", "4c", 0.321, 0.25, 0.4492], ["Cl", "4c", 0.0177, 0.25, 0.6892]], "relaxed_in": "optB86b-vdW", "starting_structure": "a measured one from the Crystallography Open Database", "before_relaxation": {"space_group": "Pnma", "cell": {"a": 7.751, "b": 3.995, "c": 9.992}, "sites": [["Bi", "4c", 0.1397, 0.25, 0.1323], ["S", "4c", 0.3214, 0.25, 0.4514], ["Cl", "4c", 0.0194, 0.25, 0.6927]]}}, "measured": ["Measured at an unlisted temperature: a = 7.751 Å, b = 3.995 Å and c = 9.992 Å (Voutsas and Rentzeperis, Zeitschrift für Kristallographie 152, 109, 1980; COD 8103601). The relaxed volume is 0.4% smaller. In the measured cell, the relaxed fractional coordinates put every atom within 0.04 Å of its measured place."], "notes_on_the_results": {"notes": ["Relaxed BiSCl: space group Pnma, 12 atoms in the primitive cell, 25.67 Å³ per atom, 5.96 g/cm³", "Neighbours: Bi has 4 S (1 at 2.64, 2 at 2.72 and 1 at 3.41 Å) and 4 Cl (2 at 2.93 and 2 at 3.36 Å). S has 4 Bi (1 at 2.64, 2 at 2.72 and 1 at 3.41 Å). Cl has 4 Bi (2 at 2.93 and 2 at 3.36 Å, the nearest two 86° apart). The shortest Bi–Bi distance is 3.99 Å.", "The strongest bonds, judged by their lengths, form chains, and the shortest contact between those is S–Cl at 3.35 Å.", "Formation energy: −0.787 eV per atom, from rhombohedral Bi (space group R-3m), orthorhombic S₈ (space group Fddd) and Cl₂ molecules.", "Magnetism: no moments survive from a start with parallel spins.", "Band gap (optB86b-vdW): 1.79 eV, indirect, from a point near k = (0, 0.17, 0) to Γ. At their nearest, the two edges' k-points lie 0.26 Å⁻¹ apart. The least direct gap is 1.88 eV, at Γ. Spin–orbit coupling, which is left out, may narrow this gap. In our tests on 266 insulators with bismuth, pooled over methods from PBE and r²SCAN to hybrids and G₀W₀, it took 0.45 eV off the gap in the median, and up to 1.7. Here k is in the reciprocal axes of the conventional cell."]}, "run_times": {"this_calculation": ["VASP, optB86b-vdW single point (12 atoms, 16 k-points, spin-polarised, light settings): 49 s on 16 vCPUs (AMD EPYC).", "The learned potential PET-OMat, finite-difference Hessian to precondition DFT's relaxation, 2 runs (12 atoms): 11 to 12 s each on 4 vCPUs (AMD EPYC).", "VASP, optB86b-vdW relaxation, 2 runs (12 atoms): 4.1 min (72 k-points, 3 steps) and 5.8 min (16 k-points, 9 steps) on 16 vCPUs.", "VASP, optB86b-vdW single point with band energies (12 atoms, 36 k-points, bands at 99 k-points): 4.1 min on 16 vCPUs (AMD EPYC).", "Together these used 4.0 vCPU-hours."]}}